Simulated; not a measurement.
{"material": "amorphous SiO₂/largely crystalline HfO₂ with an oxide layer of 50% Tc and 50% Y, at 3.6×10¹⁴ cations/cm²", "family": "thinner and thicker dipole layers between amorphous silica and largely crystalline hafnia", "design": {"dopant": "Tc", "codopant": "Y", "share": 50, "cations": 4}, "added_cations_1e14_per_cm2": {"Tc": 1.81, "Y": 1.81}, "method": "Learned potentials made this structure. NEP89 quenched the two films, and PET-MAD relaxed them, and then, with every mass set to 25 u, melted the middle of the stack at 5000 K, held it at 3200 K for 4.5 ps, cooled it to 1400 K in 9 ps and then to 100 K, and relaxed it. r²SCAN at 500 eV (PAW, Γ point, dipole correction) then relaxed it for up to 12 steps, towards 0.12 eV/Å. Atoms tagged 0 stayed where the potentials put them, and those tagged 2 moved as one body. The undoped stacks' and crystalline oxides' values were calculated beforehand in the DFT code, with the same PAW files. A threshold shift is the vacuum step of a blank, which is the same stack with a layer of HfO₂, less this stack's. In trials with Tc alone, at eight cations a cell, no chain of bonds joined the silica to the hafnia in 8 of 11 cells. The shift of such a cell is that of two separate faces with the oxide between them, and not of a bonded gate stack. The blank's layer has as many cations as this one. What HSE06 adds to the blank is taken from a blank with eight. No cell was tested for whether bonds still join the silica to the hafnia.", "check_against_measurements": "At this dose the method failed its check. With La, Al and Y, mean shifts from the blank were 0.165 V off, where predicting no shift gives 0.166, though the three came out in the measured order. From the stack with no layer, which wasn't the check's zero, they were 0.05 V off. The measured values were interpolated or scaled from other doses, and the other elements and quantities are unchecked at this one. No measured shift was compared for Tc. Measured with Y alone, in other stacks: −0.14 V for 0.1 nm of its oxide, and −0.22 V for 0.7 nm (Zheng et al., IEEE Transactions on Electron Devices, 2022).", "limits": "There is no silicon channel, gate metal or fixed charge, and the layer was put at the interface by hand. The potentials have no explicit long-range electrostatics. PET-MAD's energies favour large dipoles more than r²SCAN's do, so it probably exaggerates differences between layers. The slab's free faces can set its gap. The melt's height is fixed by an assumed volume for each oxide, which the added thickness mostly repeats.", "note": "This is one small glass. Its step scatters from glass to glass by 0.6 to 1.2 V, depending on the layer, so only the mean of many is a prediction. A state's shares are as the DFT code divides it among the atoms, and another division would give other shares.", "zero_of_the_shifts": "The blank only adds HfO₂ to HfO₂, which should shift nothing, yet its vacuum step lies 0.21 ± 0.05 V from that of the stack with no layer, for an unknown cause. So the zero of these shifts is unsure by about that much, and those from the blank were mostly more negative than the measured ones.", "threshold_shift_of_all_cells_V": {"mean": -0.266, "standard_error": 0.083, "cells": 114, "mean_from_the_stack_with_no_layer": -0.044}, "left_out_of_the_mean_because": "the gap was under 0.2 eV", "r2SCAN": {"vacuum_step_hafnia_less_silica_eV": 0.999, "slab_gap_eV": 0.036, "highest_filled_state_shares": {"Si": 0.0, "O": 0.95, "Hf": 0.05, "Y": 0.0, "Tc": 0.0}, "lowest_empty_state_shares": {"Si": 0.02, "O": 0.49, "Hf": 0.0, "Y": 0.0, "Tc": 0.49}, "threshold_shift_V": -2.806, "largest_force_left_eV_per_angstrom": 0.108, "dopants": {"Tc": {"effective_coordination_number": 4.0, "oxygen_bond_angstrom": 1.746, "share_of_its_oxygens_on_Si": 0.22, "share_of_its_oxygens_on_Hf": 0.44}, "Y": {"effective_coordination_number": 5.31, "oxygen_bond_angstrom": 2.254, "share_of_its_oxygens_on_Si": 0.8, "share_of_its_oxygens_on_Hf": 0.2}}, "Si_O_Si_bridges": 38, "oxygens_on_one_Si": 20, "O_O_bonds": 0}, "structure_from_the_learned_potentials": {"cell_angstrom": [10.5, 10.5, 29.0], "elements": "Si O O Si O O Si O O O O O O O O O O O Si Si O Si O O O O Si Si O O Si O O Si Si O Si O Si Si O O O O Si Si O O O O O O O Si Si O O O Si Si Si O O Si O O O Si O O O Si O Hf Hf O Hf O O O Hf O O Hf O O O O O O Hf Hf Hf O O O O Hf O Hf Hf O O Hf Hf O O Hf O Hf Hf O Hf O Hf O Hf O O O O O Hf O O Hf O O O Hf O O O O O O O O O O O Hf O Hf O O O O O Y Tc O O Y O Tc O O", "tags": "11011001011100100110111101100100010001010000011110010010001101101000101011122212211221222112121122221112122112222112111122112212112121122122111211111111111111", "positions_angstrom": [[5.9, 10.158, 11.851], [3.298, 6.881, 9.885], [6.627, 9.704, 5.595], [7.754, 1.282, 13.932], [8.963, 5.716, 12.249], [6.718, 4.893, 7.789], [4.509, 2.993, 8.502], [5.898, 2.902, 9.342], [7.6, 8.615, 7.886], [6.019, 4.607, 14.487], [6.297, 5.911, 12.145], [6.637, 9.735, 10.374], [5.556, 5.339, 5.451], [1.045, 4.351, 6.112], [3.859, 9.502, 9.938], [8.348, 3.036, 8.452], [1.243, 9.675, 5.726], [7.622, 4.667, 10.313], [2.869, 8.335, 10.488], [0.204, 8.68, 6.502], [4.805, 7.333, 14.869], [4.983, 8.828, 14.294], [4.716, 0.736, 11.78], [1.334, 8.832, 10.366], [4.457, 6.346, 7.571], [6.051, 9.833, 14.991], [5.437, 4.875, 13.03], [7.862, 9.688, 6.671], [9.864, 2.401, 6.415], [2.925, 8.098, 12.136], [4.021, 10.445, 8.611], [7.293, 3.114, 6.003], [2.915, 6.08, 5.478], [0.952, 2.337, 9.923], [3.371, 5.82, 8.634], [4.822, 3.277, 6.922], [7.117, 3.914, 9.032], [10.273, 2.907, 10.886], [1.555, 5.878, 6.368], [7.708, 5.955, 11.318], [3.652, 4.265, 9.051], [3.831, 10.454, 5.491], [1.917, 5.953, 7.949], [3.85, 1.557, 8.701], [6.113, 4.17, 6.45], [10.329, 10.436, 14.044], [7.677, 7.274, 10.301], [0.415, 8.992, 14.445], [7.187, 0.436, 12.572], [1.891, 1.73, 6.344], [5.171, 9.845, 7.63], [2.322, 2.249, 10.728], [8.015, 0.734, 7.16], [0.844, 2.901, 6.848], [10.018, 3.935, 16.753], [9.223, 9.119, 5.993], [2.683, 10.059, 7.776], [0.941, 3.118, 8.462], [0.225, 9.637, 9.527], [7.695, 8.716, 9.583], [2.395, 0.167, 6.289], [4.971, 3.557, 12.228], [0.351, 0.768, 9.592], [8.362, 2.306, 6.981], [0.932, 0.85, 14.877], [4.749, 7.971, 5.572], [0.517, 7.113, 6.11], [4.431, 6.442, 5.957], [9.137, 9.48, 9.99], [0.293, 8.938, 8.109], [6.636, 1.884, 14.933], [5.069, 9.499, 6.03], [5.188, 2.374, 17.052], [1.76, 9.505, 15.883], [1.04, 5.603, 19.235], [3.714, 9.169, 21.729], [4.831, 7.42, 22.018], [6.196, 0.417, 23.49], [0.058, 5.249, 17.535], [3.712, 5.674, 21.73], [4.829, 0.419, 22.015], [8.544, 2.449, 13.072], [5.033, 4.115, 19.833], [7.494, 9.163, 23.119], [3.714, 2.171, 21.728], [5.704, 7.57, 17.76], [8.964, 5.666, 21.73], [6.24, 2.163, 21.532], [8.638, 0.413, 23.541], [2.759, 8.055, 16.72], [4.824, 0.768, 15.691], [2.246, 9.167, 23.123], [6.475, 3.655, 16.176], [3.39, 3.921, 23.542], [2.163, 3.871, 19.491], [10.226, 3.958, 19.881], [8.638, 3.912, 23.54], [4.828, 3.922, 22.016], [8.643, 7.415, 23.547], [7.491, 2.162, 23.116], [4.219, 6.811, 16.788], [8.155, 9.586, 18.724], [2.931, 0.612, 16.729], [2.243, 2.169, 23.118], [0.787, 2.358, 19.392], [0.947, 3.92, 23.492], [8.965, 9.163, 21.729], [10.049, 9.231, 19.032], [3.697, 1.895, 14.394], [10.082, 7.415, 22.021], [10.078, 3.914, 22.017], [0.994, 9.158, 21.539], [7.494, 5.664, 23.119], [3.031, 5.805, 18.251], [6.449, 8.825, 19.265], [3.395, 7.422, 23.549], [3.774, 3.8, 18.244], [4.851, 7.43, 19.995], [0.043, 7.366, 19.732], [2.644, 9.441, 19.053], [6.242, 9.161, 21.535], [6.202, 7.415, 23.492], [1.844, 2.651, 15.255], [5.042, 10.087, 17.509], [6.197, 3.918, 23.49], [2.243, 5.67, 23.122], [1.782, 6.652, 14.516], [0.99, 2.163, 21.534], [2.953, 1.739, 18.949], [3.504, 2.264, 12.403], [6.241, 5.665, 21.534], [8.378, 3.818, 16.706], [0.991, 5.663, 21.536], [4.946, 0.16, 19.831], [3.608, 9.679, 14.612], [3.389, 0.421, 23.54], [8.963, 2.162, 21.726], [0.424, 9.513, 17.351], [0.952, 7.414, 23.497], [0.948, 0.419, 23.491], [10.426, 0.532, 19.846], [5.955, 5.931, 19.395], [0.311, 2.626, 17.391], [10.079, 0.414, 22.017], [8.844, 0.328, 14.641], [5.475, 5.003, 17.383], [7.466, 7.153, 19.623], [5.458, 8.842, 12.684], [10.29, 0.222, 12.452], [10.151, 4.011, 12.919], [3.67, 0.14, 18.562], [0.057, 3.859, 15.177], [2.913, 3.786, 16.405], [8.955, 1.152, 11.204], [1.819, 3.217, 13.299], [2.444, 6.553, 12.995], [3.894, 5.565, 13.119], [1.332, 5.726, 12.01]]}, "structure_after_r2SCAN": {"cell_angstrom": [10.5, 10.5, 29.0], "elements": "Si O O Si O O Si O O O O O O O O O O O Si Si O Si O O O O Si Si O O Si O O Si Si O Si O Si Si O O O O Si Si O O O O O O O Si Si O O O Si Si Si O O Si O O O Si O O O Si O Hf Hf O Hf O O O Hf O O Hf O O O O O O Hf Hf Hf O O O O Hf O Hf Hf O O Hf Hf O O Hf O Hf Hf O Hf O Hf O Hf O O O O O Hf O O Hf O O O Hf O O O O O O O O O O O Hf O Hf O O O O O Y Tc O O Y O Tc O O", "tags": "11011001011100100110111101100100010001010000011110010010001101101000101011122212211221222112121122221112122112222112111122112212112121122122111211111111111111", "positions_angstrom": [[5.966, 10.345, 11.671], [3.301, 6.87, 9.887], [6.627, 9.704, 5.595], [7.878, 1.396, 13.792], [9.013, 5.834, 12.118], [6.718, 4.893, 7.789], [4.509, 2.993, 8.502], [5.907, 2.892, 9.319], [7.6, 8.615, 7.886], [6.176, 4.684, 14.329], [6.304, 6.058, 12.066], [6.706, 9.906, 10.222], [5.556, 5.339, 5.451], [1.045, 4.351, 6.112], [3.88, 9.489, 9.924], [8.348, 3.036, 8.452], [1.243, 9.675, 5.726], [7.601, 4.719, 10.286], [2.901, 8.325, 10.516], [0.204, 8.68, 6.502], [4.587, 7.514, 14.434], [4.962, 9.041, 13.995], [4.785, 0.906, 11.575], [1.366, 8.821, 10.368], [4.457, 6.346, 7.571], [6.079, 9.898, 14.788], [5.518, 4.933, 12.909], [7.862, 9.688, 6.671], [9.864, 2.401, 6.415], [3.048, 8.139, 12.148], [4.021, 10.445, 8.611], [7.293, 3.114, 6.003], [2.915, 6.08, 5.478], [0.996, 2.321, 9.889], [3.371, 5.82, 8.634], [4.822, 3.277, 6.922], [7.117, 3.914, 9.032], [10.325, 2.958, 10.798], [1.555, 5.878, 6.368], [7.718, 6.045, 11.251], [3.652, 4.265, 9.051], [3.831, 10.454, 5.491], [1.917, 5.953, 7.949], [3.85, 1.557, 8.701], [6.113, 4.17, 6.45], [10.441, 10.548, 13.82], [7.657, 7.354, 10.248], [0.597, 9.135, 14.244], [7.234, 0.603, 12.432], [1.891, 1.73, 6.344], [5.171, 9.845, 7.63], [2.377, 2.252, 10.642], [8.015, 0.734, 7.16], [0.844, 2.901, 6.848], [10.162, 4.23, 16.485], [9.223, 9.119, 5.993], [2.683, 10.059, 7.776], [0.941, 3.118, 8.462], [0.263, 9.64, 9.537], [7.727, 8.787, 9.549], [2.395, 0.167, 6.289], [5.139, 3.651, 12.018], [0.405, 0.772, 9.52], [8.362, 2.306, 6.981], [0.993, 1.05, 14.612], [4.749, 7.971, 5.572], [0.517, 7.113, 6.11], [4.431, 6.442, 5.957], [9.17, 9.515, 9.959], [0.293, 8.938, 8.109], [6.779, 1.99, 14.816], [5.069, 9.499, 6.03], [5.282, 2.559, 16.885], [1.869, 9.795, 15.694], [1.138, 5.966, 18.939], [3.877, 9.545, 21.394], [4.995, 7.796, 21.682], [6.36, 0.793, 23.155], [0.187, 5.569, 17.22], [3.876, 6.05, 21.394], [4.992, 0.795, 21.68], [8.67, 2.551, 12.946], [5.17, 4.48, 19.516], [7.658, 9.539, 22.783], [3.877, 2.547, 21.392], [5.866, 7.819, 17.379], [9.128, 6.042, 21.394], [6.404, 2.539, 21.196], [8.802, 0.789, 23.205], [3.045, 8.511, 16.568], [4.958, 0.955, 15.454], [2.41, 9.543, 22.787], [6.615, 3.817, 16.049], [3.553, 4.297, 23.206], [2.269, 4.245, 19.211], [10.326, 4.318, 19.54], [8.802, 4.288, 23.204], [4.992, 4.298, 21.68], [8.807, 7.791, 23.211], [7.655, 2.538, 22.781], [4.297, 7.074, 16.531], [8.218, 10.023, 18.358], [3.011, 0.958, 16.438], [2.407, 2.545, 22.782], [0.893, 2.713, 19.11], [1.111, 4.296, 23.156], [9.129, 9.539, 21.393], [10.082, 9.586, 18.774], [3.848, 2.138, 14.218], [10.246, 7.791, 21.686], [10.242, 4.29, 21.681], [1.158, 9.534, 21.203], [7.658, 6.04, 22.783], [3.14, 6.137, 17.929], [6.566, 9.161, 18.896], [3.559, 7.798, 23.213], [3.879, 4.125, 17.985], [5.038, 7.758, 19.64], [0.146, 7.717, 19.422], [2.769, 9.934, 18.87], [6.406, 9.537, 21.199], [6.365, 7.791, 23.156], [1.968, 2.84, 15.117], [5.093, 10.312, 17.242], [6.361, 4.294, 23.154], [2.407, 6.046, 22.786], [2.082, 6.802, 14.82], [1.154, 2.539, 21.198], [3.018, 2.128, 18.615], [3.6, 2.43, 12.262], [6.405, 6.041, 21.198], [8.534, 4.03, 16.506], [1.155, 6.039, 21.2], [5.131, 0.604, 19.516], [3.661, 9.983, 14.3], [3.553, 0.797, 23.205], [9.127, 2.538, 21.39], [0.521, 9.784, 17.12], [1.116, 7.79, 23.161], [1.112, 0.795, 23.156], [10.522, 0.898, 19.515], [6.164, 6.265, 19.066], [0.521, 2.925, 17.066], [10.243, 0.79, 21.681], [8.946, 0.381, 14.441], [5.621, 5.252, 17.098], [7.651, 7.552, 19.258], [5.521, 9.006, 12.437], [10.345, 0.279, 12.227], [10.284, 4.171, 12.754], [3.833, 0.571, 18.311], [0.202, 4.132, 14.926], [3.07, 4.083, 16.115], [8.966, 1.267, 11.064], [1.911, 3.339, 13.113], [2.703, 6.713, 13.278], [3.914, 5.427, 13.131], [1.426, 5.999, 12.392]]}, "run_times": ["melt and quench of 2 cells with the learned potential PET-MAD, 64 runs (158 atoms): 2,080 to 5,128 s each on 4 vCPUs (AMD EPYC, Intel Xeon).", "r²SCAN relaxation, 128 runs (158 atoms): 125 to 677 s each on 16 vCPUs (AMD EPYC, Intel Xeon).", "HSE06 single point, 3 runs (158 atoms): 720 to 1,061 s each on 16 vCPUs (AMD EPYC)."]}